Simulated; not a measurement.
{"title": "β-hydride elimination, on α-cristobalite SiO₂(101) with 4.9 single silanols per nm²: first SiH₂(NEt₂)₂ binds at O–H and loses NEt₂ as HNEt₂; and in this step the grafted group's NEt₂ gives a hydrogen to the central atom and leaves", "sort": "β-hydride elimination", "process": "Steps of this sort occur in a precursor's thermal decomposition, as in chemical vapour deposition. These molecules and this surface are one of many combinations that were calculated for comparison, and need not be a working process.", "equation": "O–SiH₂(NEt₂)* → O–SiH₃* + EtN=CHMe", "notation": "A star marks what is bound to the surface. The atoms before a grafted atom count the surface's hydrogens that its ligands have taken, and it may be bonded to more. NEt₂ is diethylamido.", "surface": "α-cristobalite SiO₂(101) with 4.9 single silanols per nm², carrying the product of O–H* + SiH₂(NEt₂)₂ → O–SiH₂(NEt₂)* + HNEt₂. Its Si atom is bonded to one O of the face's own", "molecules": ["SiH₂(NEt₂)₂, bis(diethylamino)silane (BDEAS)"], "series": [{"series": "on several surfaces: first SiH₂(NEt₂)₂ binds at X–H and loses NEt₂ as HNEt₂; and in this step the grafted group's NEt₂ gives a hydrogen to the central atom and leaves", "what_changes": "the surface", "here": "α-cristobalite SiO₂(101) with 4.9 single silanols per nm²"}], "method": {"slab": "The slab was cut from the bulk crystal, with two sheets of tetrahedra. Its lowest layers are held at the bulk's places, and their cut bonds are capped with H. Its top was annealed with the learned potential PET-MAD-S 1.6, and r²SCAN+rVV10 then chose among several forms. The cell has r²SCAN+rVV10's own lattice constants. For this record DFT relaxed all but the 40 held atoms of the slab's 129 (Si₃₃C₄H₂₇NO₆₄), in a periodic cell of 12.86 by 12.86 Å at 99° (1.63 nm²) that is 27.5 Å high.", "dft": "Plane-wave PAW DFT in our DFT code, with a cutoff of 540 eV (around which the plane waves fade out), the Γ point alone, Gaussian smearing of 0.01 eV and a dipole correction. Each gas is one molecule in a box, at the same cutoff. Structures were converged on r²SCAN+rVV10's own forces, to 0.03 eV/Å unless a doubt says otherwise, by our optimiser, in which a learned potential only chooses the next point. Each energy is then a single point with a search for lower electronic states, magnetic ones included. The values in HSE06-D3(BJ), rev-vdW-DF2, RPBE and ωB97M-V are such single points on r²SCAN+rVV10's structures, and not those methods' own minima or saddles. RPBE has no dispersion term, so can put a state that dispersion binds, as it does a large adsorbed molecule, far too high.", "search": "Paths were searched with the potential PET-MAD (PET-MAD-S 1.6, learned from r²SCAN without spin), with D3(BJ) added. From 2 choices of reacting atoms it relaxed 224 poses with the bonds half made, tried to climb from 44 of them to saddles, and drove the bonds from 20 other starts, and found 19 paths, repeats included. A second learned potential made 158 further searches for saddles. The path that is given began as the second potential's proposal. 10 of the lowest paths were then tried in DFT. The record gives one that runs downhill from the gas if there is one, and otherwise the lowest, preferring those without side reactions. Each saddle has a negative curvature in DFT, and was followed down on both sides. A lower path, or another reaction altogether, may exist.", "clusters": "A value “on a cluster” is the slab's in ωB97M-V, plus the named method's less ωB97M-V's on C4H13NOSi, which is cut from each structure around the reacting atoms, with H on its 1 cut bonds. A gas is its own cluster. Those runs are our DFT code's, all-electron and scalar-relativistic, with the functionals in x2c-TZVPPall with added diffuse functions, and with no counterpoise correction. CCSD(T) is on restricted Hartree–Fock orbitals, with a frozen core and frozen natural orbitals, in x2c-TZVPPall, and MP2 adds the step to x2c-QZVPPall with diffuse functions, without extrapolating. Whatever the cluster leaves out, such as most of a molecule's binding by dispersion, stays the hybrid's. As a test of the cut, the change from r²SCAN+rVV10 to ωB97M-V in the barrier differs by 0.03 eV between cluster and slab, or 1% of that value.", "zero_point_terms": "They are harmonic, from the vibrations of 19 atoms at and around the reacting bonds, with all the others held. Each is for r²SCAN+rVV10's own states, and needn't suit a method whose value is between others.", "warnings": "The optimiser's points go through the program's interface for dynamics, which can warn of a trajectory's energy whenever the search jumps to an unrelated structure. A real change of electronic state at a given structure shows against its single point, and is then listed as a doubt."}, "known_errors": ["This sort of step hasn't been checked against measurements. Where 17 of our saddles' energies from the gas were set against experiments, mostly for small molecules on silicon and metals, r²SCAN+rVV10 was off by 0.38 eV on average (70% of their mean size), and too low in 16. On the same structures the error was 0.30 eV (55%) in rev-vdW-DF2, 0.28 eV (51%) in RPBE.", "In 97 random steps of this kind, searched with one potential, a second search with twice the tries found a path more than 0.1 eV lower, or one with no barrier, in 16, where barriers averaged 0.9 eV. Three slower ones hadn't ended, and neither search can find a mechanism that wasn't among its routes.", "On our structures, mostly of non-metals, VASP's single points repeated 133 of r²SCAN+rVV10's barriers to 0.008 eV on average (1% of their mean size), and 159 reaction energies to 0.012 eV (1%). A finer k-mesh moved such values by under 0.01 eV on average (under 1%), and by 0.17 eV at most.", "Energies are electronic ones, extrapolated to no smearing, with no zero-point, thermal or entropy terms and no spin–orbit coupling. They hold for this slab and coverage, and the slab's size wasn't varied for this case."], "doubts": ["Some of these results are doubtful; see the notes after them."], "reacting_bonds": {"site_and_mechanism": "from a CH₂ bonded to one C and one N", "bonds_to_form": ["Si112–H125"], "bonds_to_break": ["C118–H125"], "bonds_free_to_break_or_stay": ["Si112–N117"]}, "outcome": "Two saddles were found on the path.", "values": [{"quantity": "barrier", "definition": "The energy of saddle 1 less that of the surface before the step. It's the path's largest rise from a minimum to a later saddle. The path itself starts 0.31 eV above the latter, and no barrier between those two was calculated.", "eV": {"r²SCAN+rVV10": 2.75, "CCSD(T) on a cluster": 3.01, "HSE06-D3(BJ)": 2.81, "rev-vdW-DF2": 2.61, "RPBE": 2.61, "ωB97M-V": 2.9}, "agreement": "The slab's 4 methods with dispersion span 0.29 eV, or 11% of r²SCAN+rVV10's value.", "zero_point_term_to_add_eV": {"r²SCAN+rVV10": -0.16}}, {"quantity": "reverse barrier", "definition": "The energy of saddle 1 less that of the path's end. It's the largest such rise on the way back from the path's end.", "eV": {"r²SCAN+rVV10": 1.36, "CCSD(T) on a cluster": 1.65, "HSE06-D3(BJ)": 1.42, "rev-vdW-DF2": 1.36, "RPBE": 1.65, "ωB97M-V": 1.5}, "agreement": "The slab's 4 methods with dispersion span 0.14 eV, or 10% of r²SCAN+rVV10's value.", "zero_point_term_to_add_eV": {"r²SCAN+rVV10": 0.01}}, {"quantity": "reaction energy", "definition": "The energy of the products apart less that of the surface before the step. It's negative where the step releases energy. The surface after was relaxed from this path's end, and may not be in its lowest form.", "eV": {"r²SCAN+rVV10": 2.17, "CCSD(T) on a cluster": 2.1, "HSE06-D3(BJ)": 2.17, "rev-vdW-DF2": 1.97, "RPBE": 0.99, "ωB97M-V": 2.13}, "agreement": "The slab's 4 methods with dispersion agree on the sign, and span 0.20 eV, or 9% of r²SCAN+rVV10's value. RPBE, without dispersion, has the same sign as r²SCAN+rVV10.", "zero_point_term_to_add_eV": {"r²SCAN+rVV10": -0.24}}, {"quantity": "reaction energy to the lowest product found", "definition": "The same equation's energy, to the lowest product of a separate search over sites and conformers, which a learned potential proposed and DFT relaxed. No path to that product was calculated. This case's series take this value. Its route or site, before it relaxed: from a CH₂ bonded to one C and one N. In it Si112 is bonded to H113, H124, H114 and O105; H124 is bonded to Si112.", "eV": {"r²SCAN+rVV10": 2.12, "HSE06-D3(BJ)": 2.12, "rev-vdW-DF2": 1.95, "RPBE": 1.01, "ωB97M-V": 2.07}, "agreement": "The slab's 4 methods with dispersion agree on the sign, and span 0.17 eV, or 8% of r²SCAN+rVV10's value. RPBE, without dispersion, has the same sign as r²SCAN+rVV10."}, {"quantity": "reaction energy before anything leaves", "definition": "The energy of the path's end less that of the surface before the step.", "eV": {"r²SCAN+rVV10": 1.4, "CCSD(T) on a cluster": 1.36, "HSE06-D3(BJ)": 1.39, "rev-vdW-DF2": 1.25, "RPBE": 0.96, "ωB97M-V": 1.4}, "agreement": "The slab's 4 methods with dispersion agree on the sign, and span 0.15 eV, or 11% of r²SCAN+rVV10's value. RPBE, without dispersion, has the same sign as r²SCAN+rVV10.", "zero_point_term_to_add_eV": {"r²SCAN+rVV10": -0.17}}, {"quantity": "desorption energy of what leaves", "definition": "The energy of the products apart less that of the path's end. It includes the surface's relaxation afterwards, and no barrier to it was searched for.", "eV": {"r²SCAN+rVV10": 0.77, "CCSD(T) on a cluster": 0.73, "HSE06-D3(BJ)": 0.78, "rev-vdW-DF2": 0.73, "RPBE": 0.03, "ωB97M-V": 0.72}, "agreement": "The slab's 4 methods with dispersion agree on the sign, and span 0.06 eV, or 8% of r²SCAN+rVV10's value.", "zero_point_term_to_add_eV": {"r²SCAN+rVV10": -0.07}}], "rate_constants": {"about": "log₁₀ of rates in s⁻¹ over one saddle at one site, by harmonic transition-state theory. Each takes its method's energies, and r²SCAN+rVV10's quantum vibrations of the atoms that the zero-point terms cover, with those under 50 cm⁻¹ raised to that. The spread is that of the methods with dispersion. It isn't the whole error, since tunnelling, other paths, anharmonic motion and the other atoms' entropy are left out. None is given where a barrier is too low for the theory, or from a molecule that the method binds by under 3kT. They haven't been checked against measurements, and aren't rates of growth or etching.", "tables": [{"of": "From the surface before the step over saddle 1.", "rates": [{"celsius": 100, "log10_per_second": {"r²SCAN+rVV10": -22.7, "CCSD(T) on a cluster": -26.2, "HSE06-D3(BJ)": -23.5, "rev-vdW-DF2": -20.7, "RPBE": -20.7, "ωB97M-V": -24.7}, "spread_in_decades": 5.5}, {"celsius": 200, "log10_per_second": {"r²SCAN+rVV10": -15.2, "CCSD(T) on a cluster": -18.0, "HSE06-D3(BJ)": -15.9, "rev-vdW-DF2": -13.7, "RPBE": -13.7, "ωB97M-V": -16.8}, "spread_in_decades": 4.3}, {"celsius": 300, "log10_per_second": {"r²SCAN+rVV10": -10.4, "CCSD(T) on a cluster": -12.6, "HSE06-D3(BJ)": -10.9, "rev-vdW-DF2": -9.1, "RPBE": -9.1, "ωB97M-V": -11.7}, "spread_in_decades": 3.5}, {"celsius": 400, "log10_per_second": {"r²SCAN+rVV10": -6.9, "CCSD(T) on a cluster": -8.9, "HSE06-D3(BJ)": -7.4, "rev-vdW-DF2": -5.8, "RPBE": -5.8, "ωB97M-V": -8.0}, "spread_in_decades": 3.1}]}, {"of": "Backwards from the path's end over saddle 1. The molecule can desorb instead, so this doesn't rank gases by how readily they react.", "rates": [{"celsius": 100, "log10_per_second": {"r²SCAN+rVV10": -8.2, "CCSD(T) on a cluster": -12.1, "HSE06-D3(BJ)": -9.1, "rev-vdW-DF2": -8.2, "RPBE": null, "ωB97M-V": -10.1}, "spread_in_decades": 3.9}, {"celsius": 200, "log10_per_second": {"r²SCAN+rVV10": -4.4, "CCSD(T) on a cluster": -7.5, "HSE06-D3(BJ)": -5.1, "rev-vdW-DF2": -4.5, "RPBE": null, "ωB97M-V": -5.9}, "spread_in_decades": 3.1}, {"celsius": 300, "log10_per_second": {"r²SCAN+rVV10": -2.0, "CCSD(T) on a cluster": -4.5, "HSE06-D3(BJ)": -2.5, "rev-vdW-DF2": -2.0, "RPBE": null, "ωB97M-V": -3.2}, "spread_in_decades": 2.5}, {"celsius": 400, "log10_per_second": {"r²SCAN+rVV10": -0.2, "CCSD(T) on a cluster": -2.4, "HSE06-D3(BJ)": -0.7, "rev-vdW-DF2": -0.3, "RPBE": null, "ωB97M-V": -1.3}, "spread_in_decades": 2.2}]}]}, "states": {"about": "All of these are r²SCAN+rVV10's, unless a key names another method. An atom's number is its place in the cell, and a bonded neighbour is any atom within about 1.3 times the sum of the covalent radii, which at a saddle can be a mere contact. Energies count from the surface before the step, with any arriving gas far away. An imaginary wavenumber is from DFT's curvature along a direction that the optimiser's model gave, so its size is a lower limit. Stiff vibrations are the harmonic ones above 1300 cm⁻¹, of the atoms around the reacting bonds alone. A slab's gap and edges are those of the whole thin slab at its k-points, surface states and underside included, so they aren't the material's own. Where a molecule has no bound empty level, its LUMO is a state of its box. The dipole is the whole cell's, and is positive where its positive end is on top.", "in_order": [{"state": "the surface before the step", "is": "a minimum", "energy_eV": 0.0, "lengths_Å": {"Si112–H125": 2.81, "C118–H125": 1.09, "Si112–N117": 1.75}, "bonded_neighbours_Å": {"Si112": "H114 1.48, H113 1.48, O105 1.63, N117 1.75", "N117": "C118 1.48, C116 1.48, Si112 1.75", "C118": "H126 1.09, H125 1.09, N117 1.48, C119 1.52", "H125": "C118 1.09"}, "bader_charges_e": {"Si112": 3.05, "N117": -1.5, "C118": 0.37, "H125": 0.0}, "gap_eV": {"r²SCAN+rVV10": 5.18, "HSE06-D3(BJ)": 6.03}, "band_edges_from_the_vacuum_eV": {"r²SCAN+rVV10": {"highest_filled": -6.22, "lowest_empty": -1.04}, "HSE06-D3(BJ)": {"highest_filled": -6.9, "lowest_empty": -0.87}}, "dipole_e_Å": 0.4}, {"state": "the path's start", "is": "a minimum", "energy_eV": 0.31, "lengths_Å": {"Si112–H125": 3.53, "C118–H125": 1.1, "Si112–N117": 1.7}}, {"state": "saddle 1", "is": "a saddle", "energy_eV": 2.75, "lengths_Å": {"Si112–H125": 2.44, "C118–H125": 2.61, "Si112–N117": 1.82}, "angles_deg": {"C118–H125–Si112": 65, "N117–Si112–H125": 76}, "imaginary_wavenumber_per_cm": 168, "bonded_neighbours_Å": {"Si112": "H114 1.47, H113 1.49, O105 1.60, N117 1.82", "N117": "C118 1.29, C116 1.47, Si112 1.82", "C118": "H126 1.09, N117 1.29, C119 1.47", "H125": "none"}, "bader_charges_e": {"Si112": 3.04, "N117": -1.55, "C118": 0.71, "H125": -0.54}, "gap_eV": {"r²SCAN+rVV10": 2.15, "HSE06-D3(BJ)": 3.07}, "dipole_e_Å": 0.82}, {"state": "intermediate 1", "is": "a minimum", "energy_eV": 1.6, "lengths_Å": {"Si112–H125": 1.48, "C118–H125": 2.56, "Si112–N117": 2.13}}, {"state": "saddle 2", "is": "a saddle", "energy_eV": 1.72, "lengths_Å": {"Si112–H125": 1.47, "C118–H125": 2.7, "Si112–N117": 2.81}, "angles_deg": {"C118–H125–Si112": 110, "N117–Si112–H125": 65}, "imaginary_wavenumber_per_cm": 47, "bonded_neighbours_Å": {"Si112": "H125 1.47, H114 1.48, H113 1.48, O105 1.68", "N117": "C118 1.27, C116 1.46", "C118": "H126 1.09, N117 1.27, C119 1.49", "H125": "Si112 1.47"}, "bader_charges_e": {"Si112": 2.94, "N117": -1.27, "C118": 0.77, "H125": -0.69}, "gap_eV": {"r²SCAN+rVV10": 5.07, "HSE06-D3(BJ)": 6.26}, "dipole_e_Å": 0.36}, {"state": "the path's end", "is": "a minimum", "energy_eV": 1.4, "lengths_Å": {"Si112–H125": 1.48, "C118–H125": 5.44, "Si112–N117": 6.02}, "bonded_neighbours_Å": {"Si112": "H114 1.48, H125 1.48, H113 1.48, O105 1.65", "N117": "C118 1.27, C116 1.45", "C118": "H126 1.09, N117 1.27, C119 1.49", "H125": "Si112 1.48"}, "bader_charges_e": {"Si112": 2.95, "N117": -1.27, "C118": 0.76, "H125": -0.69}, "gap_eV": {"r²SCAN+rVV10": 5.17, "HSE06-D3(BJ)": 6.41}, "dipole_e_Å": 0.35}, {"state": "the surface after the step", "is": "a minimum", "lengths_Å": {"Si112–H125": 1.48}, "stiff_vibrations_per_cm": [2224, 2234, 2241], "bonded_neighbours_Å": {"Si112": "H113 1.48, H114 1.48, H125 1.48, O105 1.64", "H125": "Si112 1.48"}, "bader_charges_e": {"Si112": 2.95, "H125": -0.7}, "gap_eV": {"r²SCAN+rVV10": 6.6, "HSE06-D3(BJ)": 7.55}, "band_edges_from_the_vacuum_eV": {"r²SCAN+rVV10": {"highest_filled": -8.14, "lowest_empty": -1.54}, "HSE06-D3(BJ)": {"highest_filled": -8.89, "lowest_empty": -1.34}}, "dipole_e_Å": -0.02}, {"state": "the leaving gas", "is": "a molecule of C₄H₉N", "bonded_neighbours_Å": {"N117": "C118 1.26, C116 1.45", "C118": "H126 1.10, N117 1.26, C119 1.49"}, "bader_charges_e": {"N117": -1.23, "C118": 0.78}, "homo_lumo_gap_eV": {"r²SCAN+rVV10": 5.18, "HSE06-D3(BJ)": 6.33}}]}, "structures": {"about": "Positions in Å of the reacting groups and the atoms that hold them, with the vacuum along +z. The slab is periodic in its plane, so two bonded atoms may be printed a cell apart. The minima and saddles are r²SCAN+rVV10's.", "the path's start": "O105 4.93 11.57 14.23; Si112 5.07 11.51 15.86; H113 3.95 12.28 16.44; H114 5.03 10.07 16.19; C115 6.69 14.61 15.88; C116 6.61 13.54 16.97; N117 6.51 12.16 16.50; C118 7.75 11.40 16.46; C119 8.76 11.85 15.42; H120 5.79 14.59 15.26; H121 7.54 14.46 15.23; H122 6.76 15.60 16.32; H123 7.49 13.61 17.62; H124 5.75 13.76 17.61; H125 8.21 11.43 17.46; H126 7.48 10.35 16.28; H127 8.32 11.84 14.42; H128 9.11 12.87 15.61; H129 9.64 11.21 15.42", "saddle 1": "O105 4.98 11.53 14.20; Si112 5.22 11.32 15.77; H113 4.56 12.46 16.47; H114 4.80 10.08 16.42; C115 7.35 13.78 17.56; C116 7.15 12.27 17.59; N117 6.94 11.74 16.23; C118 7.91 11.54 15.40; C119 9.34 11.76 15.65; H120 6.49 14.27 17.11; H121 8.23 14.05 16.99; H122 7.46 14.15 18.58; H123 8.00 11.75 18.04; H124 6.26 12.01 18.17; H125 6.50 9.38 15.01; H126 7.62 11.19 14.41; H127 9.67 12.62 15.06; H128 9.59 11.93 16.69; H129 9.89 10.90 15.25", "saddle 2": "O105 5.08 11.56 14.27; Si112 6.39 11.19 15.26; H113 6.20 11.90 16.54; H114 6.32 9.73 15.45; C115 8.71 10.40 18.81; C116 9.05 9.61 17.56; N117 8.86 10.44 16.37; C118 9.82 11.13 15.90; C119 11.24 11.24 16.36; H120 7.70 10.82 18.74; H121 9.41 11.22 18.95; H122 8.75 9.76 19.69; H123 10.06 9.20 17.62; H124 8.36 8.76 17.47; H125 7.57 11.68 14.52; H126 9.58 11.74 15.03; H127 11.46 12.29 16.56; H128 11.47 10.66 17.24; H129 11.90 10.95 15.54", "the path's end": "O105 5.01 11.54 14.23; Si112 5.96 11.37 15.56; H113 5.70 12.49 16.50; H114 5.58 10.09 16.21; C115 10.09 7.81 17.90; C116 10.76 7.05 16.77; N117 10.88 7.90 15.60; C118 11.98 8.44 15.26; C119 13.31 8.32 15.92; H120 9.13 8.21 17.58; H121 10.71 8.65 18.22; H122 9.92 7.15 18.76; H123 11.73 6.65 17.08; H124 10.13 6.20 16.48; H125 7.40 11.36 15.19; H126 11.95 9.05 14.35; H127 13.88 9.23 15.75; H128 13.24 8.13 16.99; H129 13.87 7.50 15.47"}, "notes_on_the_results": {"doubts": ["Another proposed path, which might be lower, came to nothing in DFT. A fragment took another site first."]}, "run_times": ["search for the lowest product with the learned potential PET-MAD and D3(BJ), 2 runs (129 to 145 atoms): 516 to 860 s each on 16 vCPUs (AMD EPYC).", "first guesses at the step's saddles with the learned potential PET-MAD and D3(BJ), 2 runs (129 to 145 atoms): 296 to 593 s each on 16 vCPUs (AMD EPYC, Intel Xeon).", "relaxations with a learned potential, and not DFT, 2 runs (115 to 129 atoms): 17 to 47 s each on one shared H100.", "checks of the proposed structures with the learned potential PET-MAD and D3(BJ), 3 runs (129 to 145 atoms): 103 to 206 s each on 8 vCPUs (AMD EPYC, Intel Xeon).", "r²SCAN+rVV10 relaxation in our DFT code, with the learned potential PET-MAD choosing the steps, 11 runs (112 to 129 atoms): 32 to 217 s each on 16 vCPUs (AMD EPYC, Intel Xeon).", "r²SCAN+rVV10 single point in our DFT code, with a search for lower electronic states, 16 runs (112 to 129 atoms): 43 to 178 s each on 16 vCPUs (AMD EPYC, Intel Xeon).", "r²SCAN+rVV10 relaxation of a molecule in our DFT code, with the learned potential PET-MAD choosing the steps (33 atoms): 34 s on 16 vCPUs (AMD EPYC).", "r²SCAN+rVV10 single point of a molecule in our DFT code, with a search for lower electronic states (33 atoms): 33 s on 16 vCPUs (AMD EPYC).", "search for the step's paths with the learned potential PET-MAD and D3(BJ) (129 atoms): 3,491 s on 16 vCPUs (Intel Xeon).", "searches for saddles and their ends with a learned potential, and not DFT, 3 runs (129 atoms): 42 to 162 s each on one shared H100.", "turning groups about their bonds, with no energies: 4 s on 4 vCPUs (Intel Xeon).", "r²SCAN+rVV10 search for saddles and their ends in our DFT code, with the learned potential PET-MAD choosing the steps, 2 runs (129 atoms): 3,036 to 12,274 s each on 16 vCPUs (Intel Xeon).", "r²SCAN+rVV10 relaxation of a molecule in our DFT code, with the learned potential PET-MAD choosing the steps (14 atoms): 44 s on 8 vCPUs (AMD EPYC).", "r²SCAN+rVV10 single point of a molecule in our DFT code, with a search for lower electronic states (14 atoms): 67 s on 8 vCPUs (AMD EPYC).", "rev-vdW-DF2 single point in our DFT code, with a search for lower electronic states, 2 runs (115 to 129 atoms): 41 to 85 s each on 16 vCPUs (AMD EPYC).", "RPBE single point in our DFT code, with a search for lower electronic states, 2 runs (115 to 129 atoms): 35 to 45 s each on 16 vCPUs (AMD EPYC).", "HSE06-D3(BJ) single point in our DFT code, with a search for lower electronic states (115 atoms): 14 s on one H100.", "ωB97M-V single point in our DFT code, with a search for lower electronic states (115 atoms): 26 s on one H100.", "rev-vdW-DF2 single point of a molecule in our DFT code, with a search for lower electronic states (14 atoms): 33 s on 8 vCPUs (AMD EPYC).", "RPBE single point of a molecule in our DFT code, with a search for lower electronic states (14 atoms): 17 s on 8 vCPUs (AMD EPYC).", "HSE06-D3(BJ) single point of a molecule in our DFT code, with a search for lower electronic states (14 atoms): 46 s on 8 vCPUs (AMD EPYC).", "ωB97M-V single point of a molecule in our DFT code, with a search for lower electronic states (14 atoms): 134 s on 8 vCPUs (AMD EPYC).", "HSE06-D3(BJ) single point in our DFT code, with a search for lower electronic states (129 atoms): 21 s on one H200.", "ωB97M-V single point in our DFT code, with a search for lower electronic states (129 atoms): 30 s on one H200.", "rev-vdW-DF2 single points on 4 structures in our DFT code, with a search for lower electronic states (129 atoms): 470 s on 16 vCPUs (Intel Xeon).", "RPBE single points on 4 structures in our DFT code, with a search for lower electronic states (129 atoms): 187 s on 16 vCPUs (Intel Xeon).", "HSE06-D3(BJ) single points on 4 structures in our DFT code, with a search for lower electronic states (129 atoms): 56 s on one H100.", "ωB97M-V single points on 4 structures in our DFT code, with a search for lower electronic states (129 atoms): 178 s on one H100.", "r²SCAN+rVV10 force constants by finite differences in our DFT code, 5 runs (115 to 129 atoms): 243 to 3,136 s each on 16 vCPUs (AMD EPYC, Intel Xeon).", "r²SCAN+rVV10 force constants by finite differences in our DFT code (14 atoms): 488 s on 8 vCPUs (AMD EPYC).", "single points of a molecule or a capped cluster in HSE06-D3(BJ), ωB97M-V, r²SCAN+rVV10, in a triple-zeta basis, in our DFT code, 6 runs (6 to 20 atoms): 7 to 28 s each on 8 vCPUs (AMD EPYC, Intel Xeon).", "CCSD(T) of a molecule or a capped cluster in a triple-zeta basis, with MP2 in a quadruple-zeta one, in our DFT code, 4 runs (20 atoms): 52 to 119 s each on 16 vCPUs (AMD EPYC, Intel Xeon).", "CCSD(T) of a molecule or a capped cluster in a triple-zeta basis, with MP2 in a quadruple-zeta one, in our DFT code, 2 runs (6 to 14 atoms): 23 to 126 s each on 8 vCPUs (Intel Xeon)."]}